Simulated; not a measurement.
{"formula": "Sc2Co3Si", "space_group": "P6_3/mmc", "property": "relaxed structure and formation energy", "method": {"name": "r²SCAN", "program": "dft", "known_error": "On magnetic metals in our tests, it missed measured formation enthalpies by 0.08 eV per atom and volumes by 2% on average."}, "notes": ["A learned potential took the relaxation's first steps, and DFT finished it. No distortion of lower symmetry was looked for, except any that an order of spins or orbitals brings, so the crystal may be unstable against one.", "The hull is built from a list of measured and predicted phases of these elements, in the same method. Most of those were relaxed by a learned potential and then loosely by DFT, which in a few left the potential's cell as it was.", "In our tests the cohesive energies of 22 transition metals missed by 0.4 eV per atom on average, and a compound carries its elements' errors in proportion.", "The states at the Fermi level are averaged over about 0.1 eV.", "The formation energy is relative to hcp Sc (ferromagnetic in r²SCAN, unlike the real metal; the moments lower it by about 40 meV per atom), ferromagnetic fcc Co (lower in r²SCAN than its usual form) and diamond Si.", "Our list of phases has no other structure of this formula, so none was compared.", "r²SCAN puts the magnetic metals Cr, Fe and Co too low in energy beside many of their compounds, so one that has been made can seem unstable, most of all where that element is among its competing phases. In our tests, the formation energies of CoSb, Co₂P, Zr₂Co, HfCo₂, FeGe, FeSi and Cr₃Si lay about 0.1 to 0.2 eV per atom above measured ones, but those of Pt's alloys with Cr or Fe (CrPt₃, FePt, FePt₃ and Fe₃Pt) lay about as far below.", "r²SCAN can give a metal moments that are too large, or that the real one lacks, and can choose the wrong order."], "values": {"formation_energy_eV_per_atom": -0.515, "energy_above_hull_meV_per_atom": 15, "cohesive_energy_eV_per_atom": 5.0, "band_gap_eV": 0.0, "states_at_fermi_level_per_eV_per_atom": 0.68, "unenhanced_sommerfeld_coefficient_mJ_per_K2_per_mol_of_atoms": 1.61, "density_g_per_cm3": 5.9, "volume_Å3_per_atom": 13.84, "magnetic_order": "antiferromagnetic", "kind_of_order_is_decided_in_this_method": true, "net_moment_μB_per_formula_unit": 0.0, "dimensions_of_bonding": 3, "is_polar": false, "nearest_neighbours_Å": {"Co–Co": 2.38, "Co–Si": 2.47, "Sc–Co": 2.86}, "neighbours": {"Sc": "9 Co (6 at 2.86 and 3 at 2.87 Å), 3 Si at 2.88 Å and 4 Sc (1 at 2.91 and 3 at 3.03 Å)", "Co": "4 Co (2 at 2.38 and 2 at 2.53 Å), 2 Si at 2.47 Å and 6 Sc (4 at 2.86 and 2 at 2.87 Å) [icosahedron]", "Si": "6 Co at 2.47 Å and 6 Sc at 2.88 Å [icosahedron]"}, "shortest_distances_of_other_pairs_Å": {"Si–Si": 3.97}, "lowest_mixture_of_other_formulas": [{"formula": "ScCo2", "space_group": "Fd-3m", "share_of_atoms": 0.5, "formation_energy_eV_per_atom": -0.275, "structure_is_from": "the Materials Project"}, {"formula": "ScCoSi", "space_group": "Pnma", "share_of_atoms": 0.5, "formation_energy_eV_per_atom": -0.785, "structure_is_from": "the Materials Project"}], "energy_above_that_mixture_meV_per_atom": 15}, "measured": ["Measured: volume 13.96 Å³/atom (diffraction)."], "structure": {"cell": {"a": 4.911, "c": 7.949}, "sites": [["Sc", "4f", "1/3", "2/3", 0.0668], ["Co", "6h", 0.8282, 0.6564, 0.25], ["Si", "2a", 0, 0, 0]], "relaxed_in": "r²SCAN", "before_relaxation": {"source": "a calculated one from the Materials Project", "space_group": "P6_3/mmc", "cell": {"a": 4.991, "c": 7.403}, "sites": [["Sc", "4f", "1/3", "2/3", 0.0607], ["Co", "6h", 0.8296, 0.6592, 0.25], ["Si", "2a", 0, 0, 0]]}}, "run_times": {"relaxation_and_ground_state": ["r²SCAN single point, 8 runs (12 atoms): from 12 s (320 k-points, light settings) to 4.3 min (384 k-points, spin-polarised, light settings) on 4 vCPUs (Intel Xeon), summing to 14 min.", "r²SCAN single point, 18 runs (spin-polarised): from 14 s to 6.8 min (both of those: 24 atoms, 192 k-points, light settings) on 16 vCPUs, summing to 38 min.", "r²SCAN relaxation, with its SCF unconverged, 3 runs (12 atoms, 320 k-points, spin-polarised): from 58 s (2 steps) to 4.7 min (1 step) on 16 vCPUs, summing to 8.2 min.", "r²SCAN relaxation, 7 runs (12 atoms, 320 k-points): from 13 s (2 steps) to 9.5 min (spin-polarised, 12 steps) on 16 vCPUs, summing to 21 min.", "r²SCAN single point with band energies (12 atoms, 700 k-points, bands at 138 k-points, spin-polarised): 44 s on 16 vCPUs (AMD EPYC).", "Together these used 19 vCPU-hours."]}}